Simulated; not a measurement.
{"formula": "LiTlNd2Mo4O16", "space_group": "C2/c", "property": "point defect", "of": {"defect": "Nd on Li's site"}, "method": {"name": "r²SCAN supercell at one k-point, searched from several starting structures in PBEsol, corrected for its size, and set against HSE06's band edges, with the 4f electrons of Nd held in the core, as many as Nd³⁺ has", "program": "VASP 6.6.1, with our DFT code for the band edges and the permittivity, our DFT code for the search for higher spins, and pydefect 0.10.1 for the correction", "known_error": "This sort of defect wasn't checked systematically, but donors' levels deeper than 0.1 eV were 0.4 eV from measured ones on average, and anion vacancies' 0.6 eV; any level at which the 4f shell of Nd gains or loses an electron is missing, and so is any charge that needs one; formation energies were 0.5 eV off for Schottky and Frenkel pairs, nearly all in halides, and a like calculation of neutral oxygen vacancies was 0.8 eV off."}, "notes": ["Charges from +2 to 0 were calculated, in a supercell of 144 atoms whose images lie 10.3 Å apart. There, at one mean-value k-point, away from Γ, VASP relaxed eleven defect structures with PBEsol, and then, with r²SCAN, the best at each charge that the defect held. A relaxation stops, often at its first step in the second functional, once it is predicted to gain under 4 meV more in the first or 8 meV in the second, and that gain is counted. One that runs out of steps may have up to 50 meV left. The size correction (after Kumagai and Oba) uses a static permittivity of 11.8 to 16.1 by axis.", "The remaining notes are on the crystal's structure and ground state.", "Nd is calculated as trivalent, with its 4f electrons held in the core, so their moment and levels are left out. Its PAW file is pslibrary's, regenerated with an added f projector that was set by agreement with VASP.", "The gap in r²SCAN is usually too narrow, but the 4f levels that are left out, above all Pr's and Tb's, can really lie inside a wide gap, and make the real one narrower still.", "The ground state's values with spin–orbit coupling are our DFT code's without it, plus the changes that VASP finds in r²SCAN, since our DFT code can't add it with our PAW files that hold 4f electrons in the core."], "caution": "Some of these results are doubtful; see the notes after them.", "values": {"host_band_gap_eV": 3.81, "stable_charges": [2, 1, 0], "further_charges_may_be_stable": true, "transition_levels": [{"charges": "+2/+1", "above_valence_band_eV": 3.01, "below_conduction_band_eV": 0.8}, {"charges": "+1/0", "above_valence_band_eV": 3.06, "below_conduction_band_eV": 0.75}], "formation_energy_with_fermi_level_at_valence_band_top_eV": {"+2": -4.09, "+1": -1.08, "0": 1.98}, "formation_energy_with_fermi_level_in_mid_gap_eV": -0.28, "growth_for_these_energies": {"favours_the_defect": "most", "chemical_potentials_from_elements_at_0_K_eV": {"Nd": -5.48, "Li": -2.26}, "in_equilibrium_with": ["solid TlNdMo₂O₈ from the Materials Project", "solid MoO₂ from the Materials Project", "solid Nd₂MoO₆ from the Materials Project"]}, "opposite_growth": {"chemical_potentials_from_elements_at_0_K_eV": {"Nd": -8.96, "Li": -3.44}, "in_equilibrium_with": ["O₂ gas at 1000 K and 1 bar", "solid Li₂MoO₄ from the Materials Project", "solid Nd₂Mo₄O₁₅ from the Materials Project", "solid Tl₂Mo₄O₁₃ from the Materials Project"], "adds_to_formation_energy_eV": 2.3}, "unpaired_electrons_outside_4f_shells": {"+2": 0, "+1": 1, "0": 2}, "capture_of_a_carrier": {"charge_before": 1, "captures": "hole", "zero_phonon_line_eV": 3.01, "relaxation_energy_eV": 0.45, "mean_phonon_energy_meV": 86, "huang_rhys_factor": null, "classical_barrier_to_nonradiative_capture_eV": null, "emission_peak_if_radiative_eV": 2.57, "emission_width_at_300_K_eV": 0.48}}, "structure": {"cell": {"a": 5.331, "b": 12.956, "c": 19.656, "beta": 93.43}, "sites": [["Li", "4e", 0, 0.1848, 0.25], ["Tl", "4e", 0, 0.4649, 0.25], ["Nd", "8f", -0.0001, 0.3536, 0.0337], ["Mo", "8f", 0.0127, 0.2474, 0.6495], ["Mo", "8f", 0.0168, 0.0621, 0.0929], ["O", "8f", 0.1024, 0.0936, 0.3298], ["O", "8f", 0.1263, 0.3635, 0.8296], ["O", "8f", 0.1509, 0.1658, 0.0431], ["O", "8f", 0.1704, 0.2611, 0.5694], ["O", "8f", 0.2222, 0.044, 0.6022], ["O", "8f", 0.231, 0.2119, 0.715], ["O", "8f", 0.235, 0.1561, 0.8651], ["O", "8f", 0.2452, 0.4802, 0.5401]], "relaxed_in": "r²SCAN", "starting_structure": "a calculated one from the Materials Project"}, "ground_state": {"method": "r²SCAN", "program": "our DFT code", "energy_above_hull_meV_per_atom": 0, "magnetic_order_without_4f_moments": "none"}, "notes_on_the_results": {"notes": ["Aligned by the mean electrostatic potential, HSE06's valence-band top lies 0.39 eV below r²SCAN's, and its conduction-band bottom 0.38 eV above r²SCAN's, whose gap is 3.05 eV with the supercell's settings. These values leave out spin–orbit coupling, which hardly changes the ground state's gap. The 4f electrons of Nd are held in the core, so any band edge, level or trapping that they would bring is left out. Unless it is said below, a deep level stays put while those edges move, so its depth changes by that edge's shift.", "At a charge of +2, it has 6 O at 2.31 to 2.44 Å, where Li had 4 O at 2.01 to 2.05 Å. At a charge of +1, with one unpaired electron and 75% of the atoms' spin on two Mo, it has 6 O at 2.28 to 2.43 Å, where Li had 4 O at 2.01 to 2.05 Å. At a charge of 0, with two unpaired electrons and 75% of the atoms' spin on two Mo, it has 6 O at 2.24 to 2.43 Å, where Li had 4 O at 2.01 to 2.05 Å.", "Where a closed shell's last filled and first empty orbitals lay close in energy and were at least partly localised, our DFT code relaxed it in r²SCAN both without spin and as a triplet. For the charge of 0, where they lay 0.08 eV apart, the triplet was then relaxed in VASP too, and there it lies 0.47 eV lower than the closed shell, and so takes its place. No state with opposed spins and no net moment was sought.", "At a charge of +1 the defect can capture a hole from the valence-band top, which frees 3.01 eV. The atoms then move, by 1.7 amu^½ Å in mass-weighted distance, and give 0.45 eV to phonons, so the emission peaks at 2.57 eV. Of that relaxation, 0.16 eV is the correction for the cell's size, mostly for the ions' polarisation beyond it. The motion and its forces are only those within the cell. By the forces that set off that motion, the phonons' mean energy is 86 meV. That makes the band 0.46 eV wide at half its height in the cold, and 0.48 eV at 300 K. The classical barrier to capture and the Huang–Rhys factor are too sensitive to the small forces that were left on the initial structure to be given. Any error in HSE06's gap passes into these energies. Stiff modes rule the phonons' mean energy, so a Huang–Rhys factor made from it would be a lower bound. This isn't the light of a transition within Nd's own d or f shells, which wasn't calculated. The hole is taken from its band's edge, though by this method it first traps itself in this crystal, by 0.63 eV, which would lower the zero-phonon line by as much. In our tests in GaN, this method's emission peaks were 0.15 to 0.9 eV too low.", "No run was made at a negative charge, since the search stops where PBEsol shows no level of the defect's own for more electrons, so such a state isn't ruled out.", "O₂ is taken as no richer than at 1000 K and 1 bar, and all else is at 0 K. With the Fermi level less than 2.05 eV above the valence-band top its energy is below zero, so it would form until it had pushed the Fermi level back.", "The charge +1 is stable by only 0.02 eV, which is within this method's error, so it may not be stable at all. Each charge's spin was chosen at a k-point that splits degenerate levels, and in PBEsol unless another came close there or a triplet was run as above, so a higher one may be the true one. Only the nearest neighbours are listed, so longer bonds may be left out. In such a compound of Mo and Tl, HSE06's gap may be too wide as well as too narrow, and the levels' depths err with it. The edges' error also passes into the formation energies of charged states, and of those with a shallow or localised carrier."]}, "run_times": {"this_property": ["Our DFT code, r²SCAN single point, 2 runs (48 atoms): 14 s (20 k-points) and 26 s (75 k-points) on 16 vCPUs (Intel Xeon).", "Our DFT code, HSE06 single point with band energies (48 atoms, 12 k-points, bands at 2 k-points): 4.5 min on 32 vCPUs (Intel Xeon).", "Our DFT code, r²SCAN single point with band energies (48 atoms, 45 k-points, bands at 4 k-points): 31 s on 16 vCPUs (Intel Xeon).", "Our DFT code, r²SCAN DFPT Γ-point phonons, permittivity and Born charges with their ground state (48 atoms, 20 k-points, 72-point k-mesh for the field's response in a reduced basis): 1.8 h on 16 vCPUs (Intel Xeon).", "pydefect, finite-size charge corrections, 10 runs: 2 to 4 s each on 4 vCPUs, summing to 31 s.", "Our DFT code, r²SCAN relaxation of a supercell's atoms, to compare its spins (144 atoms, 1 k-point, 4 steps): 6.7 min on 4 vCPUs (Intel Xeon).", "Our DFT code, r²SCAN relaxation of a supercell's atoms, to compare its spins (144 atoms, 1 k-point, spin-polarised, 12 steps): 22 min on 16 vCPUs (Intel Xeon).", "Its runs, timed or not, include those on the perfect crystal, and any on an element, but not those behind its hull of competing phases."]}}